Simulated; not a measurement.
{"formula": "ZrNiRhCu", "space_group": "Pmmm", "property": "orbital make-up of the electronic states", "method": {"name": "r²SCAN, with Löwdin's projections of the states", "program": "our DFT code", "known_error": "In our tests on 61 crystals, our DFT code and VASP agreed within 0.05 eV on a centre and 1 point on a share nine times in ten, but another choice of orbitals often changes a share by 10 to 60% of itself, and typically moves a centre by 0.1 eV, or by 0.3 for an early metal's d and 0.7 for a metal's p."}, "notes": ["Our DFT code projects the states on free atoms' orbitals, made orthogonal by Löwdin's method, and our own script averages over energy, so counts and shares are approximate.", "A shell's centre is the mean energy of the middle 80% of its filled states, over all its element's atoms, and its marks are the means around their 10% and 90% points. Its count includes its share of the bonds, so a formally empty shell has one too.", "Energies are from the Fermi level, and states are counted down to −12 eV, or −17 for Zr 4d. A shell may have gaps between its marks, so its centre is a mean and needn't be a level. Weight in a distant band can pull a mark far out, and the centre too.", "Densities of states are of both spins, and are converged to about 5%, except beside narrow peaks and in dips. Those at the Fermi level are averaged over about 0.1 eV, so beside a steep edge they take in its tail.", "The rest of the states lies in shells that aren't named, such as most elements' outer s, or in no orbital, as between the atoms. Most metals' empty p shells aren't projected on, so their neighbours' counts and shares take in part of that weight."], "values": {"filled_shells": {"Zr 4d": {"electrons_per_atom": 3.1, "centre_eV": -3.78, "lower_mark_eV": -5.7, "upper_mark_eV": -1.5}, "Ni 3d": {"electrons_per_atom": 8.9, "centre_eV": -2.42, "lower_mark_eV": -4.1, "upper_mark_eV": -1.5}, "Rh 4d": {"electrons_per_atom": 8.4, "centre_eV": -3.52, "lower_mark_eV": -5.3, "upper_mark_eV": -1.7}, "Cu 3d": {"electrons_per_atom": 9.7, "centre_eV": -3.8, "lower_mark_eV": -4.9, "upper_mark_eV": -2.4}}, "states_at_the_fermi_level_per_eV_per_atom": 0.22, "mean_states_per_eV_per_atom_in_ranges_from_the_fermi_level": {"−1.5 to 0 eV": 0.42, "−0.3 to 0 eV": 0.098, "0 to 0.3 eV": 0.58, "0 to 1.5 eV": 0.96}, "shares_at_the_fermi_level_percent": {"Zr 4d": 41, "Ni 3d": 15, "Cu 3d": 10, "Rh 4d": 6, "the rest": 28}, "states_at_the_fermi_level_per_eV_per_atom_of_its_element": {"Zr 4d": 0.37, "Ni 3d": 0.14, "Rh 4d": 0.055, "Cu 3d": 0.09}}, "structure": {"cell": {"a": 3.615, "b": 3.892, "c": 3.984}, "sites": [["Zr", "1a", 0, 0, 0], ["Ni", "1d", 0.5, 0, 0.5], ["Rh", "1f", 0.5, 0.5, 0], ["Cu", "1g", 0, 0.5, 0.5]], "relaxed_in": "r²SCAN", "starting_structure": "a calculated one from the Alexandria database"}, "ground_state": {"method": "r²SCAN", "program": "our DFT code", "energy_above_hull_meV_per_atom": 19, "magnetic_order": "none"}, "notes_on_the_results": {"notes": ["Within 1.5 eV of the Fermi level the density of states, per eV and atom and averaged over about 0.1 eV, is highest (1.89) at the lower end of that range. Within 1.5 eV of the Fermi level it is lowest (0.071) at −0.30 eV."]}, "run_times": {"this_property": ["Our DFT code, r²SCAN single point with density of states (4 atoms, 810 k-points, 5,202-point k-mesh for the density of states): 38 s on 4 vCPUs (AMD EPYC)."]}}